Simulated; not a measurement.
{"step": "Ir(C2H4)2(acac)* → Ir(C2H4)(acac)* + C2H4*", "covered_by": "H*, 10 in the cell, or 5.5 a nm²", "abbreviations": {"acac": "acetylacetonate, C5H7O2"}, "face": "Ir(211)", "about": "Part of a network of reactions for the thermal atomic layer deposition of Ir on itself. The slab was cut from the crystal at rev-vdW-DF2's lattice (a = 3.859 Å), and is 8.5 Å thick, with its lowest 50% of atoms held. It has (111) terraces three atoms wide, between (100) steps. In rev-vdW-DF2's tests of this slab with Cl, CO and an adatom, a finer k-mesh than the energies' moved an energy of adsorption by up to 0.008 eV (0.4%), a wider cell (where the site was the same) by 0.009 eV (0.5%), and more held layers by 0.02 eV (1.2%), where the percentages are of those energies' mean size.", "method": "Plane-wave PAW DFT in our DFT code. rev-vdW-DF2 made the structures and vibrations, from starts that learned potentials proposed, and r²SCAN+rVV10, optB88-vdW and RPBE are single points on those structures. optB88-vdW is close kin to rev-vdW-DF2, so their agreement shows little. RPBE has no dispersion, so it binds large fragments too weakly, to the slab and to each other. A star marks what is adsorbed. Energies are electronic, with no zero-point energy unless they say so. PET-MAD ran with D3 dispersion. The slab is Ir120, with its lowest 60 atoms held, in a cell of 1.82 nm² by 25 Å, with a dipole correction. Its k-mesh is 2×2 shifted for structures and 2×2 shifted for energies, which are extrapolated from a Gaussian smearing of 0.2 eV. Each energy had a search for lower electronic states. rev-vdW-DF2's also tested for a magnet, and the other methods have spin only where it found one. In a bond or a structure the slab's atoms are marked (s) and the layer's (l), and z is from the slab's highest atom under the layer alone. Atoms count as bonded within 1.22 times the sum of their covalent radii plus 0.1 Å, and hollows of different stacking aren't told apart. Wavenumbers are with the slab held still, so by the reduced mass the stretch of a bond to one of its atoms is too low, by up to about half where that atom is much the lighter. The layer is held still too, so the stretch of a heavy atom's bond to one of its light atoms can be several times too low. The layer's copies are spectators, and whatever the equation names is added to them. Every structure has that same count, which stay whole on the slab but are arranged anew, and its energy is taken against the layer alone, as its own search arranged it, which needn't be the lowest way. What is added can squeeze the spectators into the rest of a small cell, which can cost more than on a wide face at this coverage. Only a metal atom that is added, bare or in a complex, may bond to spectators, and not if one of its ligands is their like. Any other bond to one counts as another species, and so as another step. Whether such a layer would form, or last at a process's temperature, isn't tested here. Each reactant and product is at its lowest found, in a cell of its own with the whole layer. But Ir(C2H4)2(acac)* was sought by landing the free molecule, so a lower form may lie behind a barrier. A path may pass through such a form, and the values still count from the given one.", "the_layer_alone_in_rev-vdW-DF2": {"copies_by_their_bonds": {"H to 2 Ir": 10}}, "search": "The learned potential PET-MAD began 32 scans, tried tops in 144 further arrangements of the spectators, and refined the lowest. DFT tried 3 of its lowest paths, and a lower one may exist. Moves between sites, of the spectators too, are taken to be faster than the step.", "known_errors": ["Against 15 barriers of small molecules on Ru, Rh, Ir and NiAl, derived from measurements (three are those of functionals that match molecular beams, one of them RPBE), the mean absolute error was 0.41 eV (46% of the mean size) in rev-vdW-DF2, 0.50 (55%) in r²SCAN+rVV10, 0.35 (39%) in optB88-vdW and 0.16 (18%) in RPBE. On average rev-vdW-DF2 put the 7 from the gas 0.56 eV (77%) too low, the 5 splittings on the surface 0.29 eV (31%) too low and the 3 recombinations 0.28 eV (22%) too high. In rev-vdW-DF2, 29 differences between them of over 0.2 eV (0.87 on average) were 58% off, and 86% had the right sign. So rev-vdW-DF2 missed our pass mark (0.2 eV and 25%, with differences under 50% off and 85% right in sign). RPBE met it. Trends between faces are barely tested. No measured case had a halogen, a precursor or a large ligand, or was on Mo or a silicide.", "In all 26 whole reactions that were checked against tabulated enthalpies (of metal halides, carbonyls and RuO₄), all four methods put the way from the gaseous precursor to the film too far uphill, by a mean 1.6 to 1.9 eV a molecule (47% to 57% of the mean size). Their spread doesn't show this error, and how it's shared among the steps is unknown.", "That check is of clean faces. Among spectators only two values were checked, water's binding among O on Ru and CO's barrier to burning among O on Rh (with 0.44 of a layer, against the measured 0.5), and the mean absolute error was 0.18 eV (20% of the mean size) in rev-vdW-DF2, 0.33 (37%) in r²SCAN+rVV10, 0.18 (21%) in optB88-vdW and 0.27 (30%) in RPBE. These are too few for a pass.", "A lower arrangement may exist. A fragment that is no step's reactant has seldom had such a start.", "Of 161 random states and tops on covered faces, a search twice as long from another seed found one lower by over 0.1 eV for 29 (18%), by 1.12 eV at most, and only a higher one for 25. It found one for 1 of the 2 that had none.", "In 14 random cases with no spin in the narrower cells, VASP's r²SCAN+rVV10 gave the saddles' heights over their two ends within 0.008 eV of this program's on average (1.0% of their mean size), and 0.04 eV at worst."], "outcome": "The top is a saddle that was converged on DFT's forces, with a negative curvature along its mode. DFT relaxations from its two sides gave the structures before and after it. Those could stop at 0.05 eV/Å, so either may be a shelf and no true minimum. It's the highest point of a path of several stages, not all of which DFT followed. The reactants are still whole on both sides of this saddle, so it only changes how they're bound. A further search went on from there towards the products, and its top lies 0.45 eV lower in rev-vdW-DF2.", "top_above_the_reactants_eV": {"covered": {"rev-vdW-DF2": 0.15, "r²SCAN+rVV10": 0.15, "optB88-vdW": 0.18, "RPBE": 0.26, "range": "0.11 eV, 59% of their mean size (0.03 eV without RPBE)"}, "clean": {"rev-vdW-DF2": 0.22, "r²SCAN+rVV10": 0.33, "optB88-vdW": 0.14, "RPBE": -0.04}}, "top_above_the_free_molecule_eV": {"covered": {"rev-vdW-DF2": -1.86, "r²SCAN+rVV10": -2.47, "optB88-vdW": -1.8, "RPBE": 0.81, "range": "3.28 eV, 189% of their mean size (0.67 eV without RPBE)", "signs": "differ, but only by RPBE's"}, "clean": {"rev-vdW-DF2": -2.98, "r²SCAN+rVV10": -3.59, "optB88-vdW": -2.95, "RPBE": -0.5}}, "rise_of_the_top_from_the_clean_face_eV": {"rev-vdW-DF2": 1.12, "r²SCAN+rVV10": 1.12, "optB88-vdW": 1.15, "RPBE": 1.31, "range": "0.19 eV, 16% of their mean size (0.03 eV without RPBE)", "signs": "agree"}, "entrance": "PET-MAD pressed the molecule through the layer onto the slab and lifted it off in several ways, and DFT relaxed only the highest point of the lowest one or two, with the height of its centre held and springs that keep its bonds from stretching far, which can raise it. A point whose layer then moved by over 0.8 Å is passed over, so the easiest way in may be lower. It lay 3.0 Å from the slab, and at -0.67 eV against the free molecule in rev-vdW-DF2. So no clear barrier over the gas was seen, but the potential may hide one further in.", "rates": {"about": "By transition-state theory, at kT/h over the highest in free energy of the top and the two sides, with no tunnelling, diffusion or count of equivalent paths. Where two fragments meet, a constant is per site, and is to be multiplied by both coverages. The adsorbate's atoms vibrate harmonically on a rigid slab, with imaginary modes and those under 50 cm⁻¹ raised to that, which understates the entropy of what is loosely bound. They leave out the layer's own vibrations and the entropy of its arrangements. The products apart have no energy here, so no rise to them is counted.", "°C": [200, 300, 400], "forward": {"rev-vdW-DF2_zero_point_change_to_the_top_eV": -0.05, "rev-vdW-DF2_prefactor_over_the_top_at_300_°C_per_s": "3.9e+12", "log10_rate_constant_per_s": {"rev-vdW-DF2": [11.5, 11.7, 11.9], "r²SCAN+rVV10": [11.5, 11.7, 11.9], "optB88-vdW": [11.2, 11.4, 11.6], "RPBE": [10.3, 10.7, 11.0], "range": [1.2, 1.0, 0.9], "range_without_RPBE": [0.3, 0.3, 0.3]}}, "from_the_gas": {"about": "Of an ideal gas that is trapped at every collision, and then either leaves or takes this step, on 15 sites a nm². It assumes a free way to where the path begins, which may be a ready hole in the layer, so the real chance may be orders of magnitude lower.", "collisions_per_site_and_s_at_10_Pa": [4300.0, 3900.0, 3600.0], "log10_chance_per_collision_if_the_way_in_is_free": {"rev-vdW-DF2": [0.0, 0.0, 0.0], "r²SCAN+rVV10": [0.0, 0.0, 0.0], "optB88-vdW": [0.0, 0.0, 0.0], "RPBE": [-15.5, -14.0, -12.9], "range": [15.5, 14.0, 12.9], "range_without_RPBE": [0.0, 0.0, 0.0]}}}, "in_rev-vdW-DF2": {"apart": {"Ir(C2H4)2(acac)*": "Ir to 2 Ir; C to 1 Ir (×2); O to 1 Ir"}, "along_the_path": {"before": {"eV_against_the_top_on_the_structures_mesh": -0.13, "parting_Ir1–C11_Å": 2.11, "bonded": "Ir to 2 Ir; C to 1 Ir (×3); O to 1 Ir"}, "top": {"eV_against_the_top_on_the_structures_mesh": 0.0, "parting_Ir1–C11_Å": 2.11, "bonded": "Ir to 3 Ir; C to 1 Ir (×3); O to 1 Ir"}, "after": {"eV_against_the_top_on_the_structures_mesh": -0.77, "parting_Ir1–C11_Å": 2.1, "bonded": "Ir to 3 Ir; C to 1 Ir (×3); O to 1 Ir"}}, "at_the_top": {"bonds_to_the_slab_Å": {"Ir1–Ir(s)": [2.67, 2.77, 3.03], "C2–Ir(s)": [2.23], "C18–Ir(s)": [2.22], "O19–Ir(s)": [2.05], "C20–Ir(s)": [2.21]}, "own_bonds_Å": {"Ir1–C2": 2.49, "Ir1–C5": 2.09, "C2–C5": 1.46, "Ir1–C8": 2.15, "Ir1–C11": 2.11, "C8–C11": 1.43, "C14–C18": 1.5, "Ir1–O19": 2.31, "C18–O19": 1.37, "C18–C20": 1.45, "C20–C22": 1.45, "C22–C23": 1.5, "Ir1–O27": 2.06, "C22–O27": 1.28}, "bader_charge_e": 0.02, "bader_charges_e": {"Ir1": 0.69, "C2": -0.17, "C5": -0.07, "C8": -0.08, "C11": -0.09, "C14": 0.04, "C18": 0.48, "O19": -0.98, "C20": -0.1, "C22": 0.76, "C23": 0.01, "O27": -1.05}, "work_function_eV": {"the_layer_alone": 5.71, "with_it": 4.54}, "wavenumbers_cm-1": "227i 33 57 63 89 94 108 116 132 139 147 168 179 218 224 237 262 298 315 326 347 395 398 425 492 509 516 550 585 621 648 783 798 818 835 844 885 898 900 941 963 972 987 998 1002 1011 1050 1099 1116 1169 1181 1189 1191 1239 1338 1351 1354 1372 1406 1412 1414 1418 1428 1435 1444 1465 2824 2924 2924 2990 2995 2999 3000 3024 3026 3037 3039 3057 3072 3080 3112", "to_the_nearest_spectators_Å": ["H13–H(l) 2.39", "C20–H(l) 2.63", "H24–H(l) 2.70"], "structure_Å": "Ir1 0.00 0.00 2.09; C2 1.91 -1.59 2.20; H3 1.59 -2.59 2.50; H4 2.93 -1.57 1.75; C5 1.69 -0.55 3.19; H6 2.37 0.31 3.14; H7 1.47 -0.86 4.21; C8 -1.05 -0.88 3.74; H9 -1.73 -0.16 4.19; H10 -0.42 -1.42 4.46; C11 -1.41 -1.51 2.51; H12 -1.05 -2.52 2.27; H13 -2.37 -1.27 2.05; C14 2.12 3.96 2.67; H15 2.33 3.53 3.66; H16 1.85 5.02 2.78; H17 3.03 3.90 2.06; C18 1.01 3.17 2.02; O19 1.36 1.85 1.86; C20 -0.38 3.53 2.19; H21 -0.58 4.51 2.64; C22 -1.52 2.65 2.30; C23 -2.86 3.27 2.57; H24 -3.67 2.63 2.21; H25 -2.98 3.40 3.66; H26 -2.94 4.26 2.10; O27 -1.52 1.37 2.31; Ir(s) -1.04 -0.41 -0.73; Ir(s) 0.83 1.37 -0.06; Ir(s) 1.31 -1.36 0.07; Ir(s) 0.22 4.00 0.12; H(l) -3.54 -2.32 0.25; H(l) 0.62 5.59 0.89; H(l) -5.84 1.41 1.16"}}, "notes": ["On the clean face, the reactants are still whole on both sides of the saddle, so it only changes how they're bound.", "Where a top lies below the reactants or the products, the barrier is only the rise to the higher of those.", "In RPBE the reactant lies above the free molecule at this structure, so barriers and rates from that state mean little there."], "doubts": ["Some of these results are doubtful; see the notes after them."], "notes_on_the_results": {"doubts": ["On PET-MAD 16 of 112 starts of Ir(C2H4)2(acac)* on the clean face broke up, so it may split as it lands. Its state is only the lowest that stayed whole."]}, "run_times": ["a search for a fragment's layers with the learned potential PET-MAD (163 atoms): 3,599 s on 16 vCPUs (AMD EPYC).", "anneals by molecular dynamics, and relaxations with a learned potential, and not DFT (130 atoms): 64 s on one shared H100.", "relaxations with a learned potential, and not DFT (130 atoms): 1 s on one shared H100.", "rev-vdW-DF2 relaxation of a slab in our DFT code, 4 runs (130 atoms): 131 to 173 s each on 16 vCPUs (AMD EPYC).", "rev-vdW-DF2 single point on a slab in our DFT code, with a search for lower electronic states, 4 runs (130 to 157 atoms): 121 to 485 s each on 16 vCPUs (AMD EPYC).", "a search for a fragment's poses with the learned potential PET-MAD (147 atoms): 2,318 s on 16 vCPUs (AMD EPYC).", "a search for a step's saddles with the learned potential PET-MAD, 3 runs (147 to 157 atoms): 3,464 to 4,654 s each on 16 vCPUs (AMD EPYC, Intel Xeon).", "a search for a fragment's poses among spectators with the learned potential PET-MAD (157 atoms): 2,726 s on 16 vCPUs (Intel Xeon).", "rev-vdW-DF2 search for a saddle and its ends in our DFT code, with the learned potential PET-MAD choosing the steps, 2 runs (157 atoms): 1,932 to 4,071 s each on 16 vCPUs (AMD EPYC).", "r²SCAN+rVV10 single point on a slab in our DFT code, with a search for lower electronic states, 2 runs (130 to 157 atoms): 430 to 549 s each on 16 vCPUs (Intel Xeon).", "optB88-vdW single point on a slab in our DFT code, with a search for lower electronic states, 2 runs (130 to 157 atoms): 148 to 171 s each on 16 vCPUs (Intel Xeon).", "RPBE single point on a slab in our DFT code, with a search for lower electronic states, 2 runs (130 to 157 atoms): 70 to 89 s each on 16 vCPUs (AMD EPYC).", "rev-vdW-DF2 force constants of an adsorbate by finite differences in our DFT code, 5 runs (157 atoms): 1,293 to 1,949 s each on 16 vCPUs (AMD EPYC, Intel Xeon)."]}